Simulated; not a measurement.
{"formula": "ZnSe", "space_group": "P6_3mc", "property": "point defect", "of": {"defect": "Co on Zn's site"}, "method": {"name": "HSE06 supercell at one k-point, with the atoms held where r²SCAN left them after a search in PBEsol, and corrected for its size", "program": "VASP 6.6.1, with our DFT code for the band gap and the permittivities, and pydefect 0.10.1 for the correction", "known_error": "Twelve levels of V to Ni in five semiconductors, none an oxide or halide, lay 0.2 eV too near the valence band on average and up to 0.75."}, "notes": ["Charges from +3 to −3 were calculated, in a supercell of 48 atoms whose images lie 10.4 Å apart. There, at one mean-value k-point, away from Γ, VASP relaxed 35 defect structures with PBEsol, and then, with r²SCAN, the best at each charge that the defect held. A relaxation stops, often at its first step in the second functional, once it is predicted to gain under 4 meV more in the first or 8 meV in the second, and that gain is counted. One that runs out of steps may have up to 50 meV left. The size correction (after Kumagai and Oba) uses a static permittivity of 9.1 to 9.6 by axis.", "Where Co has a partly filled d or f shell, its levels are less sure, since its structures and spins are r²SCAN's, and a hybrid too can misplace such a shell.", "Only the nearest neighbours are listed, so longer bonds may be left out.", "The remaining notes are on the crystal's structure and ground state.", "The gap in r²SCAN is typically 20 to 30% too narrow, by our tests."], "caution": "Some of these results are doubtful; see the notes after them.", "values": {"host_band_gap_eV": 2.46, "stable_charges": [0, -1], "transition_levels": [{"charges": "0/-1", "above_valence_band_eV": 2.45, "below_conduction_band_eV": 0.0}]}, "structure": {"cell": {"a": 4, "c": 6.57}, "sites": [["Zn", "2b", "1/3", "2/3", 0], ["Se", "2b", "1/3", "2/3", 0.374]], "relaxed_in": "r²SCAN", "starting_structure": "a measured one from the Crystallography Open Database"}, "ground_state": {"method": "r²SCAN", "program": "our DFT code", "energy_above_hull_meV_per_atom": 0, "magnetic_order": "none"}, "notes_on_the_results": {"notes": ["VASP then ran HSE06 on three of the defect's structures and on the perfect cell, with the atoms held. Those are the states that were stable in r²SCAN or might become so, and the hybrid hasn't tested any other charge. The valence-band top is the perfect cell's highest level, moved by r²SCAN's step from its k-point to the true top, and the gap of 2.5 eV is HSE06's by our DFT code.", "As the Fermi level rises through the gap, the defect's charge goes from 0 to −1. (0/−1) lies 2.45 eV above the valence-band top and 0.00 eV below the conduction-band bottom. No positive state was found to be stable in the gap.", "Counting from the valence-band top, the study from r²SCAN's energies, in the same gap, has (0/−1) at 2.18 eV.", "At a charge of 0, with three unpaired electrons and 93% of the atoms' spin on one Co, it has 4 Se at 2.43 Å, where Zn had 4 Se at 2.45 Å. At a charge of −1, with two unpaired electrons and 98% of the atoms' spin on one Co, it has 4 Se at 2.40 to 2.45 Å, where Zn had 4 Se at 2.45 Å.", "The level (0/−1) lies so near the conduction-band bottom that the charge −1 may not be stable. HSE06 often makes so wide a gap too narrow, by a few tenths of an eV or, in the widest, by over 2 eV, so levels may lie further from one edge or both than is given, and one just inside the true gap may be missed.", "Another form of this crystal is 4 meV per atom lower, so this one may be unstable to a distortion that this supercell can't hold."]}, "run_times": {"this_property": ["Our DFT code, r²SCAN single point (4 atoms, 144 k-points): 6 s on 4 vCPUs (AMD EPYC).", "Our DFT code, HSE06 single point (4 atoms, 144 k-points): 9 s on 16 vCPUs (AMD EPYC).", "Our DFT code, r²SCAN single point with band energies (4 atoms, 245 k-points, bands at 4 k-points): 7 s on 4 vCPUs (AMD EPYC).", "Our DFT code, r²SCAN DFPT Γ-point phonons, permittivity and Born charges with their ground state (4 atoms, 196 k-points, further k-points of its own for the field's response): 37 s on 4 vCPUs (AMD EPYC).", "pydefect, finite-size charge corrections, 41 runs: 2 to 3 s each on 4 vCPUs, summing to 1.7 min.", "Its runs, timed or not, include those on the perfect crystal, and the semilocal search for the defect's structures."]}}